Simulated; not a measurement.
{"formula": "CrN", "space_group": "Immm", "property": "surface energy and band edges", "of": {"face": "(1 0 1)", "termination": "N, with Cr at 1.17 Å beneath it as cut"}, "method": {"name": "r²SCAN on a slab, with HSE06 for the band edges that are marked so", "program": "dft", "known_error": "Magnets with a gap are untested, and on ten faces of other crystals ionisation energies were on average 0.8 eV too low in r²SCAN and 0.4 eV off in HSE06, and up to 1.7 and 1.1 too low."}, "notes": ["The slab was started in the crystal's magnetic order, and no other was tried at the face.", "The band edges are the crystal's own, and leave out the face's states in the gap.", "The moments are sizes, for each element's outermost atoms, however deep those lie. Each is within a sphere whose radius is about 0.4 of its atom's shortest bond, so a change in that bond at the face changes the value by that alone.", "The cut isn't flat, but goes round some atoms.", "The cut breaks 40.0 Cr–N (2.07 to 2.08 Å) bonds per nm², besides 40.0 Cr–Cr (2.85 to 3.01 Å) contacts, for the two new faces together.", "The slab's atoms weren't shaken in DFT, so any distortion that orders the orbitals at the face may have been missed. In our tests with a U on six faces whose ions have a choice of orbitals, shaking lowered two surface energies, by 12 and 23%.", "The slab is bare and stoichiometric. A learned potential (PET-OMat) chose its cut and starting positions, from which r²SCAN relaxed it, with its middle held. A reconstruction may have been missed.", "The remaining notes are on the crystal's structure and ground state.", "r²SCAN can choose the wrong magnetic order, or give one to a crystal that really has none."], "caution": "Some of these results are doubtful; see the notes after them.", "values": {"surface_energy_J_per_m2": 3.38, "ionisation_energy_eV": 5.83, "electron_affinity_eV": 5.54, "ionisation_energy_hse06_eV": 6.56, "electron_affinity_hse06_eV": 5.09, "filled_surface_states_above_valence_top_eV": 0.3, "tensile_surface_stress_averaged_over_directions_N_per_m": 0.4, "outer_atoms_move_out_from_slab_middle_A": {"N": -0.26}, "moment_within_spheres_of_topmost_atoms_μB": {"Cr": 1.85}, "their_moment_within_spheres_in_the_crystal_μB": {"Cr": 2.33}}, "structure": {"cell": {"a": 2.881, "b": 2.978, "c": 4.138}, "sites": [["Cr", "2a", 0, 0, 0], ["N", "2c", 0.5, 0.5, 0]], "relaxed_in": "r²SCAN", "starting_structure": "a calculated one from the Materials Project", "slab": {"atoms": 64, "thickness_A": 18.9, "surface_cell": {"a": 2.98, "b": 10.08, "gamma": 90.0}}}, "ground_state": {"method": "r²SCAN", "program": "dft", "energy_above_hull_meV_per_atom": 0, "magnetic_order": "antiferromagnetic"}, "notes_on_the_results": {"notes": ["Relaxed in a learned potential, the crystal itself gains a little by distorting, which may have lowered this surface energy by up to 0.19 J/m².", "The remaining notes are on the crystal's structure and ground state.", "The crystal's structure is within 0.1 Å of space group Fm-3m.", "The crystal's relaxation began in space group Pmmn with 4 atoms in the primitive cell, and ended within 0.03 Å of the higher symmetry of space group Immm.", "In its magnetic order, a distortion shifts atoms by up to 0.08 Å, which is averaged out in the structure that is given.", "Calculated moments can open a gap as narrow as this crystal's in one that is really a metal, as r²SCAN's do in TaSe₂, though a real gap may also be wider."]}, "run_times": {"this_property": ["The learned potential PET-OMat, first guess at the structure, which DFT may not use (8 atoms): 9 s on 4 vCPUs (AMD EPYC).", "The learned potential PET-OMat, screening and relaxations of candidate slabs, 4 runs (at most 96 atoms): from 36 s to 3.5 min (both of those: 1 face) on 16 vCPUs, summing to 7.5 min.", "r²SCAN relaxation in a fixed cell, 8 runs (spin-polarised, cell with vacuum): from 41 s (72 atoms, 10 k-points, 8 steps) to 3.8 min (112 atoms, 10 k-points, 8 steps) on 16 vCPUs, summing to 14 min.", "r²SCAN single point, 13 runs (spin-polarised): from 20 s (8 atoms, 504 k-points) to 4.8 min (112 atoms, 18 k-points, cell with vacuum) on 16 vCPUs, summing to 19 min.", "r²SCAN single point, 2 runs (8 atoms, spin-polarised): 13 s (420 k-points) and 14 s (450 k-points) on 4 vCPUs (Intel Xeon).", "r²SCAN single point with band energies, 4 runs (spin-polarised, cell with vacuum): from 2.8 min (64 atoms, 30 k-points, bands at 27 k-points) to 7.1 min (112 atoms, 18 k-points, bands at 22 k-points) on 16 vCPUs (Intel Xeon), summing to 18 min.", "r²SCAN single point with band energies, 2 runs (8 atoms, bands at 1 k-point, spin-polarised): 4 s (108 k-points) and 6 s (256 k-points) on 4 vCPUs (AMD EPYC).", "HSE06 single point with band energies (8 atoms, 108 k-points, bands at 8 k-points, spin-polarised): 24 s on 16 vCPUs (Intel Xeon).", "HSE06 single point, 4 runs (spin-polarised, cell with vacuum): from 3.9 min (40 atoms, 12 k-points) to 19 min (72 atoms, 8 k-points) on 16 vCPUs (Intel Xeon), summing to 34 min.", "Together these used 25 vCPU-hours.", "These runs were for 4 cuts of its faces together."]}}